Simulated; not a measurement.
{"formula": "AgAuO2", "space_group": "P2_1/c", "property": "orbital make-up of the electronic states", "method": {"name": "r²SCAN, with Löwdin's projections of the states", "program": "our DFT code", "known_error": "In our tests on 61 crystals, our DFT code and VASP agreed within 0.05 eV on a centre and 1 point on a share nine times in ten, but another choice of orbitals often changes a share by 10 to 60% of itself, and typically moves a centre by 0.1 eV, or by 0.3 for an early metal's d and 0.7 for a metal's p."}, "notes": ["Our DFT code projects the states on free atoms' orbitals, made orthogonal by Löwdin's method, and our own script averages over energy, so counts and shares are approximate.", "A shell's centre is the mean energy of the middle 80% of its filled states, over all its element's atoms, and its marks are the means around their 10% and 90% points. Its count includes its share of the bonds, so a formally empty shell has one too.", "What a shell has below the lowest energy that is counted, as in the 2s bands of N, O and F, is left out, so its count can be short.", "Energies are from the valence-band top, and states are counted down to −12 eV. A shell may have gaps between its marks, so its centre is a mean and needn't be a level. Weight in a distant band can pull a mark far out, and the centre too.", "The shares of the highest filled and the lowest empty state are means over any states that are degenerate with them. Those within 0.3 eV can differ, since a flatter band nearby can outweigh that state.", "The rest of the states lies in shells that aren't named, such as most elements' outer s, or in no orbital, as between the atoms. Most metals' empty p shells aren't projected on, so their neighbours' counts and shares take in part of that weight.", "These states are calculated without spin–orbit coupling, which would split Au 5d.", "The remaining notes are on the crystal's structure and ground state.", "r²SCAN puts Cu's and Ag's filled d levels too high, so such a compound's gap is typically 0.8 to 1.5 eV too narrow, and can close."], "caution": "The crystal's structure or ground state is in some doubt; see the notes after the results.", "values": {"filled_shells": {"Ag 4d": {"electrons_per_atom": 9.8, "centre_eV": -2.66, "lower_mark_eV": -4.3, "upper_mark_eV": -1.3}, "Au 5d": {"electrons_per_atom": 8.8, "centre_eV": -4.44, "lower_mark_eV": -7.2, "upper_mark_eV": -1.9}, "O 2p": {"electrons_per_atom": 5.0, "centre_eV": -4.04, "lower_mark_eV": -7.2, "upper_mark_eV": -1.0}}, "shares_within_0.3_eV_of_the_valence_band_top_percent": {"O 2p": 44, "Ag 4d": 32, "Au 5d": 14, "the rest": 10}, "shares_within_0.3_eV_of_the_conduction_band_bottom_percent": {"Au 5d": 37, "O 2p": 37, "Ag 4d": 6, "the rest": 21}, "shares_of_the_highest_filled_state_percent": {"O 2p": 45, "Ag 4d": 27, "Au 5d": 19, "the rest": 9}, "shares_of_the_lowest_empty_state_percent": {"Au 5d": 38, "O 2p": 36, "Ag 4d": 7, "the rest": 19}}, "structure": {"cell": {"a": 5.663, "b": 3.852, "c": 5.478, "beta": 104.6}, "sites": [["Ag", "2a", 0, 0, 0], ["Au", "2d", 0.5, 0, 0.5], ["O", "4e", 0.3021, 0.2062, 0.7202]], "relaxed_in": "r²SCAN", "starting_structure": "a calculated one from the Materials Project"}, "ground_state": {"method": "r²SCAN", "program": "our DFT code", "energy_above_hull_meV_per_atom": 0, "magnetic_order": "none"}, "notes_on_the_results": {"notes": ["The remaining notes are on the crystal's structure and ground state.", "Only estimates put some other structures of this formula higher, so one may still be lower. They rest partly on a stored DFT result in VASP's r²SCAN, shifted by a fit to the scale of our DFT code's r²SCAN, and partly on a structure that a learned potential relaxed, and DFT didn't."]}, "run_times": {"this_property": ["Our DFT code, r²SCAN single point with density of states (8 atoms, 288 k-points, 1,650-point k-mesh for the density of states): 26 s on 16 vCPUs (AMD EPYC)."]}}